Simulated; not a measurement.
{"formula": "SrPb2PtO6", "space_group": "P2_1/c", "property": "orbital make-up of the electronic states", "method": {"name": "r²SCAN, with Löwdin's projections of the states", "program": "our DFT code", "known_error": "In our tests on 61 crystals, our DFT code and VASP agreed within 0.05 eV on a centre and 1 point on a share nine times in ten, but another choice of orbitals often changes a share by 10 to 60% of itself, and typically moves a centre by 0.1 eV, or by 0.3 for an early metal's d and 0.7 for a metal's p."}, "notes": ["Our DFT code projects the states on free atoms' orbitals, made orthogonal by Löwdin's method, and our own script averages over energy, so counts and shares are approximate.", "A shell's centre is the mean energy of the middle 80% of its filled states, over all its element's atoms, and its marks are the means around their 10% and 90% points. Its count includes its share of the bonds, so a formally empty shell has one too.", "What a shell has below the lowest energy that is counted, as in the 2s bands of N, O and F, is left out, so its count can be short.", "Energies are from the Fermi level, and states are counted down to −12 eV, or −17 for Pb 6s. A shell may have gaps between its marks, so its centre is a mean and needn't be a level. Weight in a distant band can pull a mark far out, and the centre too.", "Densities of states are of both spins, and are converged to about 5%, except beside narrow peaks and in dips. Those at the Fermi level are averaged over about 0.1 eV, so beside a steep edge they take in its tail.", "The rest of the states lies in shells that aren't named, such as most elements' outer s, or in no orbital, as between the atoms. Most metals' empty p shells aren't projected on, so their neighbours' counts and shares take in part of that weight.", "The empty d shell of Sr is projected on for the shares, and not for the counts.", "The d shell of Sr is wide enough to take in part of the neighbours' states, so its weight at the Fermi level can be too high.", "These states are calculated without spin–orbit coupling, which would split Pb 6p and Pt 5d."], "values": {"filled_shells": {"Pb 6s": {"electrons_per_atom": 1.6, "centre_eV": -6.84, "lower_mark_eV": -8.8, "upper_mark_eV": -1.1}, "Pb 6p": {"electrons_per_atom": 1.0, "centre_eV": -3.92, "lower_mark_eV": -6.4, "upper_mark_eV": -1.3}, "Pt 5d": {"electrons_per_atom": 7.4, "centre_eV": -4.52, "lower_mark_eV": -6.8, "upper_mark_eV": -1.0}, "O 2p": {"electrons_per_atom": 4.9, "centre_eV": -3.55, "lower_mark_eV": -6.6, "upper_mark_eV": -1.4}}, "states_at_the_fermi_level_per_eV_per_atom": 0.2, "mean_states_per_eV_per_atom_in_ranges_from_the_fermi_level": {"−1.5 to 0 eV": 0.38, "−0.3 to 0 eV": 0.26, "0 to 0.3 eV": 0.35, "0 to 1.5 eV": 0.13}, "shares_at_the_fermi_level_percent": {"O 2p": 56, "Pb 6s": 19, "Pt 5d": 15, "Pb 6p": 6, "Sr 4d": 1, "the rest": 4}, "states_at_the_fermi_level_per_eV_per_atom_of_its_element": {"Sr 4d": 0.026, "Pb 6s": 0.19, "Pb 6p": 0.058, "Pt 5d": 0.3, "O 2p": 0.19}}, "structure": {"cell": {"a": 5.64, "b": 6.237, "c": 9.96, "beta": 123.81}, "sites": [["Sr", "2a", 0, 0, 0], ["Pb", "4e", 0.2163, 0.0326, 0.7239], ["Pt", "2d", 0.5, 0, 0.5], ["O", "4e", 0.1773, 0.1586, 0.4794], ["O", "4e", 0.2155, 0.7388, 0.8872], ["O", "4e", 0.4181, 0.111, 0.2903]], "relaxed_in": "r²SCAN", "starting_structure": "a calculated one from the Alexandria database"}, "ground_state": {"method": "r²SCAN", "program": "our DFT code", "energy_above_hull_meV_per_atom": 72, "magnetic_order": "none"}, "notes_on_the_results": {"notes": ["Within 1.5 eV of the Fermi level the density of states, per eV and atom and averaged over about 0.1 eV, is highest (0.79) at −1.05 eV. It stays above half of that from −1.48 to −0.88 eV. Within 1.5 eV of the Fermi level it is lowest (0.000) at the upper end of that range."]}, "run_times": {"this_property": ["Our DFT code, r²SCAN single point with density of states, 2 runs (20 atoms, 210 k-points, 1,056-point k-mesh for the density of states): 99 s to 1.7 min each on 16 vCPUs (Intel Xeon).", "Of these, the runs added for the analysis of the shells (methods run: r²SCAN) used 27 vCPU-minutes.", "Of these, the runs added for the analysis of the Fermi level (methods run: r²SCAN) used 26 vCPU-minutes.", "A calculation may also rest on runs that weren't added for it."]}}